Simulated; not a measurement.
{"formula": "C8H14ClGaN6S2", "space_group": "P-1", "property": "point defect", "of": {"defect": "Cl vacancy"}, "method": {"name": "r²SCAN+rVV10 supercell at one k-point, searched from several starting structures in PBEsol, corrected for its size, and set against HSE06's band edges", "program": "VASP 6.6.1, with our DFT code for the band edges and the permittivity, and pydefect 0.10.1 for the correction", "known_error": "Seven anion vacancies' levels were 0.6 eV from measured ones on average; formation energies were 0.5 eV off for Schottky and Frenkel pairs, nearly all in halides, and a like calculation of neutral oxygen vacancies was 0.8 eV off."}, "notes": ["Charges from +3 to −1 were calculated, in a supercell of 192 atoms whose images lie 13.2 Å apart. There, at one mean-value k-point, away from Γ, VASP relaxed 14 defect structures with PBEsol, and then, with r²SCAN+rVV10, the best at each charge that the defect held. A relaxation stops, often at its first step in the second functional, once it is predicted to gain under 4 meV more in the first or 8 meV in the second, and that gain is counted. One that runs out of steps may have up to 50 meV left. The size correction (after Kumagai and Oba) uses a static permittivity of 3.3 to 5.5 by axis.", "Only the nearest neighbours are listed, so longer bonds may be left out."], "caution": "Some of these results are doubtful; see the notes after them.", "values": {"host_band_gap_eV": 2.27, "stable_charges": [1, 0], "transition_levels": [{"charges": "+1/0", "above_valence_band_eV": 1.23, "below_conduction_band_eV": 1.04}], "formation_energy_with_fermi_level_at_valence_band_top_eV": {"+1": -0.21, "0": 1.02, "-1": 3.36}, "formation_energy_with_fermi_level_in_mid_gap_eV": 0.93, "growth_for_these_energies": {"chemical_potentials_from_elements_at_0_K_eV": {"Cl": -2.34}, "in_equilibrium_with": ["the phases into which the crystal would decompose, in its place", "elemental C", "solid C₃H₆N₆", "solid NH₄Cl from the Materials Project", "solid NH₃ from the Materials Project"]}, "opposite_growth": {"chemical_potentials_from_elements_at_0_K_eV": {"Cl": -2.21}, "in_equilibrium_with": ["the phases into which the crystal would decompose, in its place", "elemental C", "solid C₃H₆N₆", "solid NH₄Cl from the Materials Project", "solid (NH₄)₂S from OQMD", "solid (NH₄)₂S₅ from the Materials Project"], "adds_to_formation_energy_eV": 0.13}, "unpaired_electrons": {"+1": 0, "0": 1}, "capture_of_a_carrier": {"charge_before": 0, "captures": "hole", "zero_phonon_line_eV": 1.23, "relaxation_energy_eV": 0.3, "mean_phonon_energy_meV": 119, "huang_rhys_factor": null, "classical_barrier_to_nonradiative_capture_eV": 0.71, "emission_peak_if_radiative_eV": 0.93, "emission_width_at_300_K_eV": 0.45}}, "structure": {"cell": {"a": 7.432, "b": 8.3, "c": 12.78, "alpha": 71.93, "beta": 87.4, "gamma": 63.33}, "sites": [["Ga", "2i", 0.0586, 0.1718, 0.1995], ["C", "2i", 0.0292, 0.8267, 0.2345], ["C", "2i", 0.0585, 0.3017, 0.7665], ["C", "2i", 0.2068, 0.7694, 0.3089], ["C", "2i", 0.2396, 0.7585, 0.9803], ["C", "2i", 0.237, 0.1644, 0.5373], ["C", "2i", 0.3285, 0.5693, 0.3809], ["C", "2i", 0.4687, 0.0165, 0.3213], ["C", "2i", 0.4913, 0.7768, 0.0878], ["N", "2i", 0.0433, 1.0002, 0.8347], ["N", "2i", 0.1962, 0.9326, 0.913], ["N", "2i", 0.2557, 0.9044, 0.3017], ["N", "2i", 0.3672, 0.9997, 0.6288], ["N", "2i", 0.3829, 0.6809, 0.0655], ["N", "2i", 0.4246, 0.8716, 0.357], ["H", "2i", 0.0151, 0.561, 0.2983], ["H", "2i", 0.0483, 0.325, 0.8468], ["H", "2i", 0.123, 0.1344, 0.509], ["H", "2i", 0.1629, 0.2917, 0.5626], ["H", "2i", 0.2199, 0.2324, 0.7572], ["H", "2i", 0.2653, 0.5416, 0.4598], ["H", "2i", 0.3238, 0.1934, 0.4693], ["H", "2i", 0.3288, 0.8921, 0.6574], ["H", "2i", 0.3307, 0.4693, 0.3414], ["H", "2i", 0.3847, 0.9179, 0.0907], ["H", "2i", 0.4176, 0.3101, 0.8326], ["H", "2i", 0.4258, 0.5439, 0.1117], ["H", "2i", 0.41, 0.2062, 0.9762], ["H", "2i", 0.4825, 0.543, 0.399], ["S", "2i", 0.1228, 0.6208, 0.97], ["S", "2i", 0.3332, 0.229, 0.2114], ["Cl", "2i", 0.1532, 0.7201, 0.6782]], "relaxed_in": "r²SCAN+rVV10", "starting_structure": "a measured one from the Crystallography Open Database"}, "ground_state": {"method": "r²SCAN+rVV10", "program": "our DFT code", "energy_above_hull_meV_per_atom": 221, "magnetic_order": "none"}, "notes_on_the_results": {"notes": ["Aligned by the mean electrostatic potential, HSE06's valence-band top lies 0.36 eV below r²SCAN+rVV10's, and its conduction-band bottom 0.30 eV above r²SCAN+rVV10's, whose gap is 1.61 eV with the supercell's settings. Unless it is said below, a deep level stays put while those edges move, so its depth changes by that edge's shift.", "No negative state was found to be stable in the gap (though the crossing (0/−1) lies only 0.07 eV inside the conduction band).", "At a charge of +1, its nearest Ga (at first 2.26 Å away) moves about 0.65 Å outwards, and its nearest H (at first 2.28 Å away) moves by under 0.05 Å on average. At a charge of 0, with one unpaired electron and 62% of the atoms' spin on two C, three N and one Ga, its nearest Ga (at first 2.26 Å away) moves about 0.55 Å outwards, and its nearest H (at first 2.28 Å away) moves by under 0.05 Å on average.", "At a charge of −1 it or the atoms near it can rearrange, but the best such structure that was found misses being stable by 0.07 eV where it comes nearest: one H atom nearby moves 2.5 Å, into the empty site, and then has 1 Ga at 1.56 Å.", "By these energies the crystal can't form from Cl₂, H₂ and N₂ at 1000 K and 1 bar (−1.20 eV for Cl, −0.71 eV for H and −1.03 eV for N), so, of the growths that its competing phases allow, the one that needs the least of those gases is taken, whether or not it is the best. These energies put the crystal 221 meV per atom above its competing phases of other formulas, so it is taken as level with them, which narrows the chemical potentials' range or fixes them.", "At a charge of 0 the defect can capture a hole from the valence-band top, which frees 1.23 eV. The atoms then move, by 1.8 amu^½ Å in mass-weighted distance, and give 0.30 eV to phonons, so the emission peaks at 0.93 eV. Of that relaxation, 0.06 eV is the correction for the cell's size, mostly for the ions' polarisation beyond it. The motion and its forces are only those within the cell. By the forces that set off that motion, the phonons' mean energy is 119 meV, and so the Huang–Rhys factor is 2.5. That makes the band 0.45 eV wide at half its height in the cold, and 0.45 eV at 300 K. The two states' parabolas cross 0.71 eV up, which is the classical barrier to capture without light. Any error in HSE06's gap passes into these energies. Stiff modes rule the phonons' mean energy, and far softer ones the atoms' motion, so that Huang–Rhys factor can't be trusted. The hole is taken from its band's edge, though by this method it first traps itself in this crystal, by perhaps 0.23 eV, which would lower the zero-phonon line by as much. In our tests in GaN, this method's emission peaks were 0.15 to 0.9 eV too low.", "With the Fermi level less than 0.21 eV above the valence-band top its energy is below zero, so it would form until it had pushed the Fermi level back. No growth is in equilibrium with so unstable a crystal. Its own atoms' chemical potentials are on average 0.22 eV higher than those that are used, and one element's may be many times that, which would shift the formation energies, but not the levels.", "The remaining notes are on the crystal's structure and ground state.", "Its volume ends 5% smaller than in the measured structure from which it began. The calculation leaves out thermal and zero-point expansion.", "In our tests on crystals of molecules, so narrow a gap in r²SCAN+rVV10 was typically 25 to 40% narrower than HSE06's, which may itself be too narrow."]}, "run_times": {"this_property": ["Our DFT code, r²SCAN single point, 2 runs (64 atoms): 10 s (18 k-points) and 33 s (75 k-points) on 16 vCPUs (Intel Xeon).", "Our DFT code, r²SCAN single point with band energies, 3 runs (64 atoms): from 30 s (18 k-points, bands at 38 k-points) to 63 s (18 k-points, bands at 95 k-points) on 16 vCPUs (Intel Xeon), summing to 2.2 min.", "Our DFT code, HSE06 single point with band energies (64 atoms, 18 k-points, bands at 2 k-points): 6.1 min on 32 vCPUs (Intel Xeon).", "Our DFT code, r²SCAN DFPT Γ-point phonons, permittivity and Born charges with their ground state (64 atoms, 24 k-points, further k-points of its own for the field's response): 3.7 min on 16 vCPUs (AMD EPYC).", "pydefect, finite-size charge corrections, 17 runs: 2 to 3 s each on 4 vCPUs (AMD EPYC), summing to 40 s.", "Its runs, timed or not, include those on the perfect crystal, and any on an element, but not those behind its hull of competing phases."]}}